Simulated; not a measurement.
{"formula": "CsNiScF6", "space_group": "Imma", "property": "altermagnetism and spin splitting", "method": {"name": "r²SCAN+U (U = 2.4 eV on Ni)", "program": "dft", "known_error": "Its classing of a given order agreed with a second analysis for all 137 antiferromagnets in our tests, so it is as sure as the calculated order and structure."}, "notes": ["The remaining notes are on the crystal's structure and ground state.", "In our tests on five chlorides and bromides, the gap in r²SCAN with a U was up to 1.5 eV too narrow. We have tested no fluoride, whose gap may be several eV too narrow.", "r²SCAN+U can choose the wrong magnetic order, or give one to a crystal that really has none."], "caution": "Some of these results are doubtful; see the notes after them.", "structure": {"cell": {"a": 7.382, "b": 7.603, "c": 10.566}, "sites": [["Cs", "4e", 0, 0.25, 0.6031], ["Ni", "4c", 0.25, 0.25, 0.25], ["Sc", "4a", 0, 0, 0], ["F", "4e", 0, 0.25, 0.316], ["F", "4e", 0, 0.25, 0.9291], ["F", "16j", 0.1965, 0.0595, 0.1224]], "relaxed_in": "r²SCAN+U (U = 2.4 eV on Ni)", "starting_structure": "a calculated one from the Alexandria database"}, "values": {"is_altermagnet": false, "largest_spin_moment_within_a_sphere_μB": 1.75, "best_other_order_less_best_altermagnet_meV_per_magnetic_atom": -0.2}, "ground_state": {"method": "r²SCAN+U", "program": "dft", "energy_above_hull_meV_per_atom": 0, "magnetic_order": "antiferromagnetic"}, "notes_on_the_results": {"notes": ["In the calculated order, spins are opposed in all of the Ni–Ni pairs at 3.69 Å. The real crystal's pattern can be another.", "It isn't an altermagnet, since a translation takes one spin's atoms to the other's, which makes the two spins' bands the same at every k-point. Of the orders that were searched, the best altermagnet lies within 0.5 meV per Ni of it, which is too close to rank. That compares the best order of each sort on the structure and k-points of the search's rougher runs, and so leaves out what each gains by relaxing."]}}